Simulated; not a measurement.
{"formula": "Rb2KCl3", "space_group": "Immm", "property": "relaxed structure and formation energy", "method": {"name": "r²SCAN+rVV10", "program": "dft"}, "notes": ["A learned potential took the relaxation's first steps, and DFT finished it. No distortion of lower symmetry was looked for, except any that an order of spins or orbitals brings, so the crystal may be unstable against one.", "The hull is built from a list of measured and predicted phases of these elements, in the same method. Most of those were relaxed by a learned potential and then loosely by DFT, which in a few left the potential's cell as it was.", "A label such as Cl1 counts that element's sites, in the structure's order.", "The formation energy is relative to bcc Rb, bcc K and Cl₂ molecules.", "The gap of a halide in r²SCAN+rVV10 is typically 25 to 35% too narrow, by our tests."], "caution": "Some of these results are doubtful; see the notes after them.", "structure": {"cell": {"a": 4.547, "b": 6.458, "c": 13.69}, "sites": [["Rb", "4i", 0, 0, 0.3318], ["K", "2a", 0, 0, 0], ["Cl", "2d", 0.5, 0, 0.5], ["Cl", "4j", 0.5, 0, 0.1585]], "relaxed_in": "r²SCAN+rVV10", "before_relaxation": {"source": "a calculated one from the Alexandria database", "space_group": "Immm", "cell": {"a": 4.652, "b": 6.596, "c": 13.975}, "sites": [["Rb", "4i", 0, 0, 0.332], ["K", "2a", 0, 0, 0], ["Cl", "2d", 0.5, 0, 0.5], ["Cl", "4j", 0.5, 0, 0.1592]]}}, "values": {"formation_energy_eV_per_atom": -2.276, "energy_above_hull_meV_per_atom": 8, "cohesive_energy_eV_per_atom": 3.36, "band_gap_eV": 5.59, "gap_is_direct": true, "least_direct_gap_eV": 5.59, "density_g_per_cm3": 2.61, "volume_Å3_per_atom": 33.5, "magnetic_order": "none", "dimensions_of_bonding": 3, "is_polar": false, "nearest_neighbours_Å": {"K–Cl": 3.14, "Rb–Cl": 3.23}, "neighbours": {"Rb": "6 Cl (2 at 3.23, 2 at 3.24 and 2 at 3.28 Å) [RbCl₆ octahedron]", "K": "6 Cl (4 at 3.14 and 2 at 3.23 Å) [KCl₆ octahedron]", "Cl1": "2 K at 3.23 Å and 4 Rb at 3.24 Å", "Cl2": "2 K at 3.14 Å and 4 Rb (2 at 3.23 and 2 at 3.28 Å)"}, "lowest_mixture_of_other_formulas": [{"formula": "RbCl", "space_group": "Pm-3m", "share_of_atoms": 0.667, "formation_energy_eV_per_atom": -2.282, "structure_is_from": "the Materials Project"}, {"formula": "KCl", "space_group": "Fm-3m", "share_of_atoms": 0.333, "formation_energy_eV_per_atom": -2.288, "structure_is_from": "the Materials Project"}], "energy_above_that_mixture_meV_per_atom": 8}, "notes_on_the_results": {"notes": ["The RbCl in the mixture lies 5 meV per atom below its usual form, which is in space group Fm-3m (COD 9009736).", "Another structure of this formula, one from OQMD in space group P-3m1, lies 2 meV per atom below the crystal, which counts as a tie, and has nearly the same volume.", "No moments survive from a start with parallel spins.", "The band gap is direct, at Γ."], "on_the_method": {"known_error": "On compounds with a large volume per atom in our tests, it missed measured formation enthalpies by 0.06 eV per atom and volumes by 1.7% on average. Its competing phases and elements may have used any of our builds. Put on one zero, their energies agreed within 0.13 meV per atom in nine of ten, but about one magnetic run in fifty ended in another state."}}, "run_times": {"relaxation_and_ground_state": ["The learned potential PET-MAD, first guess at the structure, which DFT may not use (6 atoms): 10 s on 4 vCPUs (Intel Xeon).", "r²SCAN+rVV10 single point, 2 runs (6 atoms): 12 s (48 k-points, spin-polarised) and 12 s (192 k-points) on 4 vCPUs (Intel Xeon).", "r²SCAN+rVV10 relaxation (6 atoms, 48 k-points, 5 steps): 13 s on 4 vCPUs (Intel Xeon).", "r²SCAN+rVV10 single point with band energies, 2 runs (6 atoms, 48 k-points): 6 s (bands at 4 k-points) and 9 s (bands at 78 k-points) on 4 vCPUs (Intel Xeon).", "Together these used 4.1 vCPU-minutes."]}}